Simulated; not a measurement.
{"formula": "Nb9VO25", "space_group": "I-4", "property": "surface energy and band edges", "of": {"face": "(1 1 0)", "terminations": ["half a plane of O, with V at 0.20 Å beneath it as cut", "half a plane of O, with Nb at 0.54 Å beneath it as cut"]}, "method": {"name": "r²SCAN on a slab", "program": "dft"}, "notes": ["The cut leaves half of one plane on each side, and a face that ends in a whole plane can have very different values.", "The cut breaks 11.7 Nb–O (2.02 to 2.32 Å) and 2.3 V–O (1.71 Å) bonds per nm², for the two new faces together.", "The slab's two sides differ, so its energy and stress are their means, and any pair of numbers is in the order of the terminations.", "The slab is bare and stoichiometric. A learned potential (PET-OMat) chose its cut.", "The remaining notes are on the crystal's structure and ground state.", "In our tests on thirteen oxides of pentavalent V, the gap in r²SCAN was from 13% narrower than the measured one to 30% wider, and more often wider."], "caution": "Some of these results are doubtful; see the notes after them.", "values": {"mean_surface_energy_J_per_m2": null, "ionisation_energy_eV": null, "electron_affinity_eV": null}, "structure": {"cell": {"a": 15.79, "c": 3.818}, "sites": [["Nb", "2a", 0, 0, 0], ["Nb", "8g", 0.106, 0.2183, 0.0002], ["Nb", "8g", 0.1161, 0.6752, 0.992], ["V", "2c", 0, 0.5, 0.25], ["O", "2b", 0, 0, 0.5], ["O", "8g", 0.012, 0.7204, 0.9924], ["O", "8g", 0.0515, 0.116, 0.0013], ["O", "8g", 0.055, 0.4271, 0.4894], ["O", "8g", 0.112, 0.2513, 0.4979], ["O", "8g", 0.1473, 0.6584, 0.5012], ["O", "8g", 0.1764, 0.783, 0.0076]], "relaxed_in": "r²SCAN", "starting_structure": "a calculated one from the Materials Project", "slab": {"atoms": 70, "thickness_A": 22.3, "surface_cell": {"a": 3.82, "b": 11.33, "gamma": 80.3}}}, "ground_state": {"method": "r²SCAN", "program": "dft", "energy_above_hull_meV_per_atom": 0, "magnetic_order": "none"}, "notes_on_the_results": {"notes": ["As cut, the slab has an electric field inside, from a polar cut or from charge that passes between its sides, and it wasn't relaxed. Another termination of this face needn't have one. Such a field tilts a slab's levels, and makes its energy depend on its thickness. So its figures are unreliable, and none is given as a value."], "on_the_method": {"known_error": "None applies, since it gives no value."}}, "run_times": {"this_property": ["The learned potential PET-OMat, first guess at the structure, which DFT may not use (35 atoms): 14 s on 4 vCPUs (AMD EPYC).", "The learned potential PET-OMat, screening and relaxations of candidate slabs, 7 runs: from 11 s (at most 128 atoms) to 7.9 min (at most 200 atoms, 5 faces) on 16 vCPUs, summing to 33 min.", "r²SCAN relaxation in a fixed cell, 7 runs (cell with vacuum): from 53 s (70 atoms, 10 k-points, 8 steps) to 17 min (175 atoms, 20 k-points, 14 steps) on 16 vCPUs (AMD EPYC), summing to 31 min.", "r²SCAN single point, 21 runs: from 15 s (70 atoms, 4 k-points, cell with vacuum) to 11 min (175 atoms, 25 k-points, cell with vacuum) on 16 vCPUs (AMD EPYC), summing to 53 min.", "r²SCAN single point, 4 runs (35 atoms): from 44 s (28 k-points) to 72 s (48 k-points) on 4 vCPUs (AMD EPYC), summing to 3.9 min.", "r²SCAN single point, 2 runs (210 atoms, 25 k-points, cell with vacuum): 9.2 to 10 min each on 32 vCPUs (AMD EPYC).", "r²SCAN single point with band energies, 2 runs (105 atoms, 12 k-points, bands at 21 k-points, cell with vacuum): 2.8 to 3.5 min each on 16 vCPUs (AMD EPYC).", "r²SCAN single point with band energies (35 atoms, 24 k-points, bands at 1 k-point): 25 s on 4 vCPUs (AMD EPYC).", "HSE06 single point with band energies (35 atoms, 24 k-points, bands at 3 k-points): 2.2 min on 16 vCPUs (Intel Xeon).", "HSE06 single point, 3 runs (cell with vacuum): from 1.8 min (70 atoms, 4 k-points) to 11 min (105 atoms, 6 k-points) on 16 vCPUs (AMD EPYC), summing to 15 min.", "Together these used 48 vCPU-hours.", "These runs were for 8 cuts of its faces together."]}}